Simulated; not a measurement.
{"formula": "Cs2Ge3Br8", "space_group": "C2/m", "property": "electric field gradients and quadrupole couplings", "method": {"name": "r²SCAN+rVV10", "program": "dft", "known_error": "In our tests on 74 crystals, 83 quadrupole couplings of various elements lay typically 10% from the measured ones, and within 25% four times in five, though small ones can be far off."}, "notes": ["The gradients are for atoms at rest. Vzz is the tensor's principal value of largest size. A coupling is the size of eQVzz/h, for the isotope's tabulated quadrupole moment Q (Stone, IAEA, INDC(NDS)-0833, 2021). A site's number counts its element's sites in the structure's order.", "The remaining notes are on the crystal's structure and ground state.", "The gap of a halide in r²SCAN+rVV10 is typically 25 to 35% too narrow, by our tests."], "values": {"sites": {"Cs": {"Vzz_1e21_V_per_m2": -8.66, "asymmetry": 0.27, "isotope": "133Cs", "quadrupole_coupling_size_MHz": 0.718, "highest_NQR_line_MHz": 0.153}, "Ge1": {"Vzz_1e21_V_per_m2": 1.55, "asymmetry": 0.17, "isotope": "73Ge", "quadrupole_coupling_size_MHz": 7.33, "highest_NQR_line_MHz": 1.22}, "Ge2": {"Vzz_1e21_V_per_m2": 1.66, "asymmetry": 0.23, "isotope": "73Ge", "quadrupole_coupling_size_MHz": 7.89, "highest_NQR_line_MHz": 1.31}, "Br1": {"Vzz_1e21_V_per_m2": 5.03, "asymmetry": 0.44, "Vzz_axis": "towards a neighbouring Ge", "isotope": "79Br", "quadrupole_coupling_size_MHz": 37.5, "highest_NQR_line_MHz": 19.4}, "Br2": {"Vzz_1e21_V_per_m2": -23.8, "asymmetry": 0.12, "Vzz_axis": "at 89° to its shortest bond (to Ge)", "isotope": "79Br", "quadrupole_coupling_size_MHz": 177, "highest_NQR_line_MHz": 88.9}, "Br3": {"Vzz_1e21_V_per_m2": -16.4, "asymmetry": 0.23, "Vzz_axis": "at 88° to its shortest bond (to Ge)", "isotope": "79Br", "quadrupole_coupling_size_MHz": 122, "highest_NQR_line_MHz": 61.8}}}, "structure": {"cell": {"a": 17.075, "b": 8.019, "c": 7.289, "beta": 105.99}, "sites": [["Cs", "4i", 0.257, 0, 0.8169], ["Ge", "2a", 0, 0, 0], ["Ge", "4h", 0, 0.2554, 0.5], ["Br", "4i", 0.106, 0, 0.3738], ["Br", "4i", 0.4018, 0, 0.5562], ["Br", "8j", 0.0917, 0.2462, 0.8819]], "relaxed_in": "r²SCAN+rVV10", "starting_structure": "a calculated one from the Alexandria database"}, "ground_state": {"method": "r²SCAN+rVV10", "program": "dft", "energy_above_hull_meV_per_atom": 81, "magnetic_order": "none"}, "notes_on_the_results": {"notes": ["By Löwdin's projections, Br1's p orbital along the axis of Vzz holds 1.72 electrons, and the two across it 1.81 each on average; Br2's p orbital along the axis of Vzz holds 1.93 electrons, and the two across it 1.67 each on average; Br3's p orbital along the axis of Vzz holds 1.89 electrons, and the two across it 1.72 each on average. These counts move charge from anions to cations, so they compare only between sites with like neighbours, and to about 0.03 electron. In our tests such counts followed large changes of a gradient, but not always those of about 10%."]}, "run_times": {"this_property": ["r²SCAN+rVV10 single point with electric field gradients (13 atoms, 80 k-points): 6 s on 16 vCPUs (AMD EPYC).", "r²SCAN+rVV10 single point (13 atoms, 80 k-points): 8 s on 16 vCPUs (AMD EPYC).", "Together these used 3.7 vCPU-minutes."]}}